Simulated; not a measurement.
{"formula": "ScRuIrAl", "space_group": "F-43m", "property": "Mössbauer parameters", "of": {"nucleus": "193Ir"}, "method": {"name": "r²SCAN", "program": "dft", "known_error": "In our tests its isomer shifts missed 7 measured ones by 0.12 mm/s on average, of a range of 2.5, but none was in an alloy."}, "notes": ["The parameters are for atoms at rest. They are calculated with harder PAW data than usual. Velocities are for the γ ray of 73 keV.", "The isomer shift is against Ir metal, from the density at the nucleus by a straight line that is fitted to the measured shifts of 7 sites. So few sites make the known error itself unsure, and five of them are complex ions, which we calculated in salts of our own choice.", "The line was fitted to shifts from −2.26 to +0.26 mm/s, so one outside that range may be further off.", "The values leave out spin–orbit coupling."], "values": {"sites": {"Ir": {"isomer_shift_mm_per_s": 0.27, "quadrupole_splitting_mm_per_s": 0}}}, "structure": {"cell": {"a": 6.194}, "sites": [["Sc", "4a", 0, 0, 0], ["Ru", "4c", 0.25, 0.25, 0.25], ["Ir", "4d", 0.75, 0.75, 0.75], ["Al", "4b", 0.5, 0.5, 0.5]], "relaxed_in": "r²SCAN", "starting_structure": "a calculated one from the Alexandria database"}, "ground_state": {"method": "r²SCAN", "program": "dft", "energy_above_hull_meV_per_atom": 51, "magnetic_order": "none"}, "notes_on_the_results": {"notes": ["By Löwdin's projections, Ir's d orbitals hold 8.14 electrons. These counts move charge from anions to cations, so they compare only between sites with like neighbours, and to about 0.03 electron."]}, "run_times": {"this_property": ["r²SCAN single point with electric field gradients, 2 runs (4 atoms, 800 eV cutoff): 35 s (19×19×19 k-mesh) and 92 s (26×26×26 k-mesh) on 4 vCPUs (AMD EPYC).", "r²SCAN single point (4 atoms, 15×15×15 k-mesh): 11 s on 4 vCPUs (AMD EPYC).", "Together these used 9.2 vCPU-minutes."]}}